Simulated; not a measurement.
{"formula": "ZnIn2Se2S2", "space_group": "C2", "property": "electric field gradients and quadrupole couplings", "method": {"name": "r²SCAN+rVV10", "program": "dft", "known_error": "In our tests on 74 crystals, 83 quadrupole couplings of various elements lay typically 10% from the measured ones, and within 25% four times in five, though small ones can be far off."}, "notes": ["The gradients are for atoms at rest. Vzz is the tensor's principal value of largest size. A coupling is the size of eQVzz/h, for the isotope's tabulated quadrupole moment Q (Stone, IAEA, INDC(NDS)-0833, 2021). A site's number counts its element's sites in the structure's order.", "Spin–orbit coupling is left out, which can move the gradients at and beside In. In our tests it moved some heavy elements' by next to nothing, and Bi's in Bi₂Se₃ by over half.", "The remaining notes are on the crystal's structure and ground state.", "The gap in r²SCAN+rVV10 is typically 20 to 30% too narrow, by our tests."], "caution": "Some of these results are doubtful; see the notes after them.", "values": {"sites": {"Zn": {"Vzz_1e21_V_per_m2": 1.08, "asymmetry": 0.53, "isotope": "67Zn", "quadrupole_coupling_size_MHz": 3.19, "highest_NQR_line_MHz": 0.914}, "In1": {"Vzz_1e21_V_per_m2": -1.63, "asymmetry": 0.05, "Vzz_axis": "at 55° to its shortest bond (to S)", "isotope": "115In", "quadrupole_coupling_size_MHz": 30.4, "highest_NQR_line_MHz": 5.07}, "In2": {"Vzz_1e21_V_per_m2": -0.74, "asymmetry": 0.88, "Vzz_axis": "at 82° to its shortest bond (to S)", "isotope": "115In", "quadrupole_coupling_size_MHz": 13.9, "highest_NQR_line_MHz": 2.16}, "Se": {"Vzz_1e21_V_per_m2": -17.3, "asymmetry": 0.4}, "S": {"Vzz_1e21_V_per_m2": -8.92, "asymmetry": 0.32, "isotope": "33S", "quadrupole_coupling_size_MHz": 15.0, "highest_NQR_line_MHz": 7.61}}}, "structure": {"cell": {"a": 7.849, "b": 11.291, "c": 5.585, "beta": 134.44}, "sites": [["Zn", "2a", 0, 0, 0], ["In", "2a", 0, 0.503, 0], ["In", "2b", 0, 0.7586, 0.5], ["Se", "4c", 0.2104, 0.1372, 0.477], ["S", "4c", 0.2469, 0.3772, 0.9741]], "relaxed_in": "r²SCAN+rVV10", "starting_structure": "a calculated one from the Open Quantum Materials Database"}, "ground_state": {"method": "r²SCAN+rVV10", "program": "dft", "energy_above_hull_meV_per_atom": 20, "magnetic_order": "none"}, "notes_on_the_results": {"notes": ["By Löwdin's projections, In1's p orbital along the axis of Vzz holds 0.54 electrons, and the two across it 0.51 each on average; In2's p orbital along the axis of Vzz holds 0.53 electrons, and the two across it 0.52 each on average. These counts move charge from anions to cations, so they compare only between sites with like neighbours, and to about 0.03 electron. In our tests an imbalance of under 0.2 electron followed the gradient poorly.", "Where the asymmetry is near 1, Vzz's sign and axis say little."]}, "run_times": {"this_property": ["r²SCAN+rVV10 single point with electric field gradients (7 atoms, 224 k-points): 29 s on 4 vCPUs (AMD EPYC).", "r²SCAN+rVV10 single point (7 atoms, 224 k-points): 43 s on 4 vCPUs (AMD EPYC).", "Together these used 4.8 vCPU-minutes."]}}